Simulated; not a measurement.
{"material": "Cr₃Ge on AlGaN₂(10-10)", "family": "contacts to nitride semiconductors", "design": {"semiconductor": "AlGaN2", "face": "(10-10)", "contact": "Cr3Ge"}, "name": "Cr₃Ge on AlGaN₂(10-10)", "semiconductor": "AlGaN2", "semiconductor_face": "(10-10)", "contact": "Cr3Ge", "contact_structure": "A15", "contact_space_group": "Pm-3n", "spin": "none, so any magnetic order is left out", "terminating_element": null, "segregated_element": null, "method": "Periodic cells of alternating semiconductor and contact, each with two interfaces and its own orientation of the contact, which takes the strain. The learned potential PET-MAD chose each cell's endings and arrangement. Our DFT code then relaxed all but the semiconductor's middle in r²SCAN (PAW, 480 eV). A barrier joins r²SCAN's Fermi level to the bulk's HSE06 band edges through the electrostatic potential in that middle, with spin–orbit coupling in the valence edge. It is the named face's, and the interface energy is the mean of that face's and the opposite one's. The interface energy is against the bulk semiconductor and the strained contact, whose strain energy is the learned potential's, at the chemical potentials given, which are in the middle of any range that is left free, and against the pure element for any added atoms. That with no reservoir has each cell at the potentials that favour it least, of those that the two crystals allow with the difference between the two mixed elements held as given. A relaxation has settled once its forces are under 0.12 eV/Å and the next step promises under 0.03 eV, or once they are under 0.35 eV/Å and two steps have gained under 0.03 eV.", "check_against_measurements": {"summary": "This method failed its comparison with measurements on such contacts. Against published electron barriers of 13 contacts on GaN and AlN, it was 1.16 eV off (root mean square), though studies of n-type and p-type layers differ by more than that among themselves. Within one study, the difference between two contacts was 1.00 eV off, which is worse than the 0.42 eV of predicting none. AlGaN₂, BN, most compounds and interface energies are unchecked. That comparison came before the search was made to favour stoichiometric faces, and a rerun of most of its cases was still worse than predicting none. The calculated gaps of GaN and AlN are 3.15 and 5.61 eV, against a measured 3.43 (Liu et al., MRS Proceedings) and 6.02 (Physical Review B 82, 075208, 2010). So these values are this method's, and aren't known to be a real contact's.", "properties": {}}, "notes": ["with one cell, the barrier is that of the arrangement found, and another search could give a different one", "this face is nonpolar, but the ordered crystal's two sides differ, so the barrier is one side's, and is rough, as the potential's slope in the semiconductor's middle is followed in a straight line to the face", "every interface is clean and at 0 K; the search lets the outer 3 to 4 Å of each crystal mix, which for a reactive metal can take up most or all of the contact, as that may be only 11 Å thick", "the search is short and can miss the lowest arrangement, and the barriers have no image lowering or band bending", "the k-mesh is shifted to leave out the zone's centre, so states at a band's very edge aren't sampled; a negative barrier means that the Fermi level lies in the band, and its size is rough", "VASP supplied the band edges' small steps from the k-mesh to the true extrema, and the spin–orbit shift", "the two mixed elements' chemical potentials differ as the energies of formation of AlN and GaN do, or as nearly as the contact allows", "in choosing the cells, any more or less N than a stoichiometric face has was priced at whichever end of the semiconductor's range of chemical potentials favours it least", "AlGaN₂ is an ordered crystal, which stands for the alloy with equal parts"], "electron_barrier_eV": 1.95, "hole_barrier_eV": 2.23, "hse06_band_gap_eV": 4.18, "interface_energy_J_per_m2": 2.72, "interface_energy_with_no_reservoir_J_per_m2": 2.74, "values_are": "means over the cells", "cells_without_a_result": 0, "barrier_standard_error_eV": 0.27, "barrier_standard_error_is": "from the 0.27 eV by which such a contact's cells usually scatter", "chemical_potentials_against_the_elements_eV": {"Al": -2.6, "Ga": -0.65, "N": -0.65, "Cr": -0.07, "Ge": -0.22}, "cells": [{"contact_face": "(100)", "contact_strains_percent": [5.7, -2.2], "area_angstrom2": 64.1, "formula": "Al36Cr61Ga40Ge21N76", "electron_barrier_eV": 1.95, "hole_barrier_eV": 2.23, "interface_energy_J_per_m2": 2.72, "rough_electron_barrier_at_the_opposite_face_eV": 1.21, "k_mesh": [4, 4, 1], "largest_force_eV_per_angstrom": 0.106, "relaxation_settled": true, "thickest_mixed_layer_angstrom": 0.0, "contact_atoms": 82, "contact_atoms_over_3.6_angstrom_from_the_semiconductors": 58, "structure_from_the_learned_potential": {"lattice_angstrom": [[-6.291, 0.0, 0.0], [-3.145, -10.195, 0.0], [-3.574, -1.587, 41.978]], "species": ["Cr", "Cr", "Ge", "Ge", "Cr", "Cr", "Cr", "Ge", "Cr", "Cr", "Cr", "Cr", "Cr", "Ge", "Cr", "Ge", "Cr", "Cr", "Ge", "Cr", "Cr", "Cr", "Ga", "N", "N", "Ga", "N", "Ga", "Ga", "N", "N", "Al", "Al", "N", "Al", "N", "N", "Al", "N", "N", "Ga", "N", "Ga", "Ga", "N", "Ga", "Al", "N", "Al", "N", "Al", "N", "N", "Al", "N", "N", "N", "N", "Ga", "Ga", "Ga", "Ga", "Al", "N", "Al", "N", "Al", "N", "Al", "N", "Ga", "N", "Ga", "N", "Ga", "N", "Ga", "N", "Al", "N", "Al", "N", "Al", "N", "Al", "N", "Ga", "N", "Ga", "N", "Ga", "N", "Ga", "N", "Al", "N", "Al", "N", "Al", "N", "Al", "N", "Ga", "N", "Ga", "N", "Ga", "N", "Ga", "N", "Al", "N", "Al", "N", "Al", "N", "Al", "N", "Ga", "N", "Ga", "N", "Ga", "N", "Ga", "N", "Al", "N", "Al", "N", "Al", "N", "Al", "N", "Ga", "N", "Ga", "N", "Ga", "N", "Ga", "N", "Al", "Al", "Al", "N", "N", "N", "Al", "N", "Ga", "N", "Ga", "Ga", "Ga", "N", "N", "N", "N", "N", "Al", "N", "N", "Al", "Al", "Al", "N", "Ga", "N", "Ga", "Ga", "Ga", "N", "N", "Ge", "Cr", "Cr", "Cr", "Cr", "Ge", "Ge", "Cr", "Cr", "Cr", "Cr", "Cr", "Cr", "Cr", "Cr", "Ge", "Cr", "Ge", "Ge", "Cr", "Cr", "Cr", "Cr", "Cr", "Cr", "Cr", "Cr", "Ge", "Ge", "Ge", "Cr", "Cr", "Cr", "Cr", "Cr", "Cr", "Ge", "Ge", "Ge", "Cr", "Cr", "Cr", "Cr", "Cr", "Cr", "Cr", "Cr", "Cr", "Cr", "Cr", "Cr", "Ge", "Ge", "Ge", "Cr", "Cr", "Cr", "Cr", "Cr", "Cr"], "cartesian_positions_angstrom": [[-8.252, -7.238, -17.346], [-6.536, -2.202, -17.309], [-4.18, -1.315, -17.301], [-4.267, -8.222, -17.297], [-3.503, -5.594, -17.259], [-5.01, -3.866, -17.242], [-1.841, -0.458, -17.252], [-7.4, -4.752, -17.216], [-6.632, -8.998, -17.201], [-2.646, -3.055, -16.052], [-8.748, -9.788, -15.996], [-5.785, -6.322, -15.952], [-3.929, -7.252, -15.189], [-0.932, -1.432, -15.106], [-4.83, -2.116, -15.098], [-7.734, -7.602, -15.077], [-6.555, -3.912, -15.053], [-3.225, -0.581, -15.009], [-4.206, -4.714, -14.827], [-1.781, -5.184, -14.4], [-4.466, -9.348, -14.274], [-8.038, -9.668, -13.908], [-5.937, -7.465, -13.365], [-6.201, -9.652, -13.327], [-6.746, -4.439, -13.179], [-3.325, -2.553, -13.196], [-3.216, -4.497, -13.133], [-6.083, -2.549, -13.034], [-3.142, -7.53, -13.006], [-3.266, -9.621, -12.909], [-6.25, -6.995, -11.492], [-6.368, -5.088, -11.422], [-3.108, -0.006, -11.406], [-3.125, -1.895, -11.394], [-3.185, -5.075, -11.343], [-6.295, -1.903, -11.292], [-3.123, -6.958, -11.249], [-6.3, -0.03, -11.181], [-4.78, -4.521, -10.484], [-7.813, -9.627, -10.451], [-7.803, -7.664, -10.458], [-1.607, -4.535, -10.442], [-1.594, -2.592, -10.426], [-4.734, -7.658, -10.424], [-4.748, -9.618, -10.407], [-4.691, -2.57, -10.405], [-4.742, -5.093, -8.632], [-7.838, -6.999, -8.655], [-7.871, -5.104, -8.62], [-4.728, -6.985, -8.638], [-4.692, 0.006, -8.601], [-1.579, -1.894, -8.635], [-4.709, -1.888, -8.625], [-1.588, -0.003, -8.587], [-3.16, -4.528, -7.734], [-3.14, -9.617, -7.733], [-6.302, -4.517, -7.725], [-6.289, -9.612, -7.698], [-3.138, -7.65, -7.73], [-6.294, -2.555, -7.712], [-6.286, -7.651, -7.697], [-3.142, -2.564, -7.701], [-3.148, -5.092, -5.898], [-3.144, -6.987, -5.922], [-6.291, -5.086, -5.894], [-6.291, -6.979, -5.904], [-3.143, -10.184, -5.895], [-6.291, -1.884, -5.912], [-6.291, -10.19, -5.88], [-3.145, -1.888, -5.906], [-4.718, -7.645, -4.994], [-4.718, -9.611, -4.994], [-7.864, -7.645, -4.994], [-7.864, -9.611, -4.994], [-1.573, -2.548, -4.994], [-1.573, -4.514, -4.994], [-4.718, -2.548, -4.994], [-4.718, -4.514, -4.994], [-1.573, -5.086, -3.178], [-7.864, -6.978, -3.178], [-4.718, -5.086, -3.178], [-4.718, -6.978, -3.178], [-7.864, -10.184, -3.178], [-4.718, -1.881, -3.178], [-4.718, -10.184, -3.178], [-1.573, -1.881, -3.178], [-3.145, -7.645, -2.27], [-3.145, -9.611, -2.27], [-6.291, -7.645, -2.27], [-6.291, -9.611, -2.27], [-6.291, -2.548, -2.27], [-6.291, -4.514, -2.27], [-3.145, -2.548, -2.27], [-3.145, -4.514, -2.27], [-6.291, -5.086, -0.454], [-6.291, -6.978, -0.454], [-3.145, -5.086, -0.454], [-3.145, -6.978, -0.454], [-6.291, -10.184, -0.454], [-3.145, -1.881, -0.454], [-3.145, -10.184, -0.454], [-6.291, -1.881, -0.454], [-7.864, -7.645, 0.454], [-7.864, -9.611, 0.454], [-4.718, -7.645, 0.454], [-4.718, -9.611, 0.454], [-4.718, -2.548, 0.454], [-4.718, -4.514, 0.454], [-1.573, -2.548, 0.454], [-1.573, -4.514, 0.454], [-4.718, -5.086, 2.27], [-4.718, -6.978, 2.27], [-1.573, -5.086, 2.27], [-7.864, -6.978, 2.27], [-4.718, -10.184, 2.27], [-1.573, -1.881, 2.27], [-7.864, -10.184, 2.27], [-4.718, -1.881, 2.27], [-6.291, -7.645, 3.178], [-6.291, -9.611, 3.178], [-3.145, -7.645, 3.178], [-3.145, -9.611, 3.178], [-3.145, -2.548, 3.178], [-3.145, -4.514, 3.178], [-6.291, -2.548, 3.178], [-6.291, -4.514, 3.178], [-3.145, -5.086, 4.994], [-3.145, -6.978, 4.994], [-6.291, -5.086, 4.994], [-6.291, -6.978, 4.994], [-3.145, -10.184, 4.994], [-6.291, -1.881, 4.994], [-6.291, -10.184, 4.994], [-3.145, -1.881, 4.994], [-4.717, -7.643, 5.895], [-4.718, -9.608, 5.92], [-7.864, -7.646, 5.886], [-7.863, -9.609, 5.905], [-1.573, -2.543, 5.889], [-1.572, -4.506, 5.906], [-4.718, -2.551, 5.887], [-4.721, -4.514, 5.912], [-4.713, 0.006, 7.711], [-7.86, -5.086, 7.71], [-4.725, -5.089, 7.725], [-7.865, -6.977, 7.702], [-4.717, -1.887, 7.707], [-1.575, -1.873, 7.714], [-1.57, 0.02, 7.738], [-4.714, -6.984, 7.724], [-6.296, -2.557, 8.582], [-3.143, -4.51, 8.624], [-3.143, -2.547, 8.596], [-6.298, -7.65, 8.597], [-3.134, -7.655, 8.601], [-3.119, -9.612, 8.649], [-6.309, -9.613, 8.653], [-6.3, -4.513, 8.653], [-6.271, -1.872, 10.401], [-6.33, -6.972, 10.402], [-3.117, -5.096, 10.42], [-3.173, -1.866, 10.425], [-3.104, -6.986, 10.433], [-6.248, 0.02, 10.471], [-3.167, 0.017, 10.479], [-6.334, -5.09, 10.487], [-4.703, -9.544, 11.216], [-4.73, -2.625, 11.246], [-4.702, -4.619, 11.33], [-1.571, -2.442, 11.33], [-4.72, -7.556, 11.334], [-7.855, -7.666, 11.337], [-1.621, -4.41, 11.357], [-7.847, -9.636, 11.547], [-4.652, -9.73, 13.176], [-4.341, -5.274, 13.2], [-1.925, -3.961, 13.306], [-5.382, -0.307, 13.485], [-7.044, -8.846, 13.533], [-7.818, -6.414, 13.547], [-4.594, -2.737, 13.643], [-0.742, -1.908, 13.733], [-5.394, -7.274, 13.76], [-6.209, -4.609, 14.371], [-3.21, -8.039, 14.499], [-2.921, -1.156, 14.5], [-0.715, -0.355, 15.703], [-2.284, -5.438, 15.711], [-5.422, -8.855, 15.709], [-7.785, -9.711, 15.718], [-3.854, -3.782, 15.727], [-1.51, -2.973, 15.75], [-4.633, -6.23, 15.767], [-7.005, -7.192, 15.77], [-5.45, -2.016, 15.795], [-3.088, -8.009, 16.754], [-6.22, -4.607, 16.824], [-3.051, -1.207, 16.785], [-3.857, -5.416, 17.985], [-0.708, -2.018, 17.967], [-7.009, -8.825, 17.972], [-7.803, -6.309, 17.972], [-4.631, -2.913, 17.981], [-4.64, -9.696, 17.97], [-5.435, -7.196, 17.973], [-2.282, -3.798, 17.98], [-5.422, -0.389, 17.979], [-3.072, -8.009, 19.118], [-6.221, -4.612, 19.09], [-3.068, -1.205, 19.094], [-4.644, -6.302, 20.22], [-1.494, -2.902, 20.221], [-7.783, -9.703, 20.225], [-2.278, -5.428, 20.224], [-5.423, -2.025, 20.222], [-5.425, -8.824, 20.228], [-3.857, -3.787, 20.23], [-0.716, -0.385, 20.221], [-7.01, -7.182, 20.226], [-3.078, -8.003, 21.34], [-6.217, -4.615, 21.338], [-3.069, -1.21, 21.361], [-3.868, -5.434, 22.487], [-0.705, -2.026, 22.469], [-7.013, -8.822, 22.475], [-7.797, -6.304, 22.48], [-4.648, -2.911, 22.472], [-4.626, -9.706, 22.48], [-5.436, -7.184, 22.471], [-2.281, -3.801, 22.465], [-5.434, -0.401, 22.451], [-3.092, -7.999, 23.685], [-6.201, -4.633, 23.691], [-3.047, -1.213, 23.604]]}, "structure_relaxed_in_r2scan": {"lattice_angstrom": [[-6.291, 0.0, 0.0], [-3.145, -10.195, 0.0], [-3.687, -1.685, 42.021]], "species": ["Cr", "Cr", "Ge", "Ge", "Cr", "Cr", "Cr", "Ge", "Cr", "Cr", "Cr", "Cr", "Cr", "Ge", "Cr", "Ge", "Cr", "Cr", "Ge", "Cr", "Cr", "Cr", "Ga", "N", "N", "Ga", "N", "Ga", "Ga", "N", "N", "Al", "Al", "N", "Al", "N", "N", "Al", "N", "N", "Ga", "N", "Ga", "Ga", "N", "Ga", "Al", "N", "Al", "N", "Al", "N", "N", "Al", "N", "N", "N", "N", "Ga", "Ga", "Ga", "Ga", "Al", "N", "Al", "N", "Al", "N", "Al", "N", "Ga", "N", "Ga", "N", "Ga", "N", "Ga", "N", "Al", "N", "Al", "N", "Al", "N", "Al", "N", "Ga", "N", "Ga", "N", "Ga", "N", "Ga", "N", "Al", "N", "Al", "N", "Al", "N", "Al", "N", "Ga", "N", "Ga", "N", "Ga", "N", "Ga", "N", "Al", "N", "Al", "N", "Al", "N", "Al", "N", "Ga", "N", "Ga", "N", "Ga", "N", "Ga", "N", "Al", "N", "Al", "N", "Al", "N", "Al", "N", "Ga", "N", "Ga", "N", "Ga", "N", "Ga", "N", "Al", "Al", "Al", "N", "N", "N", "Al", "N", "Ga", "N", "Ga", "Ga", "Ga", "N", "N", "N", "N", "N", "Al", "N", "N", "Al", "Al", "Al", "N", "Ga", "N", "Ga", "Ga", "Ga", "N", "N", "Ge", "Cr", "Cr", "Cr", "Cr", "Ge", "Ge", "Cr", "Cr", "Cr", "Cr", "Cr", "Cr", "Cr", "Cr", "Ge", "Cr", "Ge", "Ge", "Cr", "Cr", "Cr", "Cr", "Cr", "Cr", "Cr", "Cr", "Ge", "Ge", "Ge", "Cr", "Cr", "Cr", "Cr", "Cr", "Cr", "Ge", "Ge", "Ge", "Cr", "Cr", "Cr", "Cr", "Cr", "Cr", "Cr", "Cr", "Cr", "Cr", "Cr", "Cr", "Ge", "Ge", "Ge", "Cr", "Cr", "Cr", "Cr", "Cr", "Cr"], "cartesian_positions_angstrom": [[-8.221, -7.231, -17.41], [-6.479, -2.181, -17.341], [-4.112, -1.312, -17.298], [-4.226, -8.207, -17.248], [-3.429, -5.59, -17.369], [-4.988, -3.796, -17.385], [-1.788, -0.409, -17.28], [-7.351, -4.741, -17.248], [-6.568, -9.004, -17.242], [-2.517, -3.047, -16.037], [-8.699, -9.795, -16.008], [-5.752, -6.33, -16.06], [-3.7, -6.947, -15.307], [-0.884, -1.381, -15.118], [-4.828, -2.138, -15.106], [-7.644, -7.538, -15.116], [-6.606, -3.91, -15.045], [-3.136, -0.537, -15.024], [-4.252, -4.578, -15.154], [-2.065, -5.089, -14.069], [-4.386, -9.158, -14.543], [-8.073, -9.613, -13.958], [-5.931, -7.555, -13.361], [-6.231, -9.662, -13.322], [-6.667, -4.508, -13.241], [-3.287, -2.448, -13.245], [-3.085, -4.358, -12.91], [-5.973, -2.552, -13.07], [-3.146, -7.475, -13.053], [-3.304, -9.549, -12.98], [-6.251, -6.989, -11.488], [-6.35, -5.088, -11.437], [-3.115, 0.018, -11.438], [-3.125, -1.865, -11.375], [-3.161, -5.082, -11.217], [-6.291, -1.897, -11.321], [-3.136, -6.955, -11.239], [-6.32, -0.005, -11.27], [-4.78, -4.504, -10.444], [-7.836, -9.615, -10.464], [-7.81, -7.662, -10.48], [-1.561, -4.517, -10.397], [-1.585, -2.569, -10.453], [-4.737, -7.657, -10.438], [-4.748, -9.607, -10.412], [-4.688, -2.546, -10.427], [-4.746, -5.089, -8.622], [-7.839, -7.0, -8.649], [-7.851, -5.101, -8.605], [-4.729, -6.984, -8.631], [-4.7, 0.011, -8.633], [-1.573, -1.894, -8.633], [-4.711, -1.885, -8.624], [-1.588, 0.0, -8.613], [-3.153, -4.524, -7.724], [-3.141, -9.615, -7.734], [-6.294, -4.507, -7.698], [-6.292, -9.61, -7.705], [-3.139, -7.651, -7.74], [-6.292, -2.548, -7.719], [-6.287, -7.654, -7.705], [-3.14, -2.558, -7.714], [-3.148, -5.092, -5.901], [-3.143, -6.989, -5.919], [-6.291, -5.089, -5.891], [-6.291, -6.984, -5.899], [-3.144, -10.183, -5.906], [-6.291, -1.883, -5.908], [-6.292, -10.188, -5.895], [-3.144, -1.888, -5.904], [-4.718, -7.645, -4.994], [-4.718, -9.611, -4.994], [-7.864, -7.645, -4.994], [-7.864, -9.611, -4.994], [-1.573, -2.548, -4.994], [-1.573, -4.514, -4.994], [-4.718, -2.548, -4.994], [-4.718, -4.514, -4.994], [-1.573, -5.086, -3.178], [-7.864, -6.978, -3.178], [-4.718, -5.086, -3.178], [-4.718, -6.978, -3.178], [-7.864, -10.184, -3.178], [-4.718, -1.881, -3.178], [-4.718, -10.184, -3.178], [-1.573, -1.881, -3.178], [-3.145, -7.645, -2.27], [-3.145, -9.611, -2.27], [-6.291, -7.645, -2.27], [-6.291, -9.611, -2.27], [-6.291, -2.548, -2.27], [-6.291, -4.514, -2.27], [-3.145, -2.548, -2.27], [-3.145, -4.514, -2.27], [-6.291, -5.086, -0.454], [-6.291, -6.978, -0.454], [-3.145, -5.086, -0.454], [-3.145, -6.978, -0.454], [-6.291, -10.184, -0.454], [-3.145, -1.881, -0.454], [-3.145, -10.184, -0.454], [-6.291, -1.881, -0.454], [-7.864, -7.645, 0.454], [-7.864, -9.611, 0.454], [-4.718, -7.645, 0.454], [-4.718, -9.611, 0.454], [-4.718, -2.548, 0.454], [-4.718, -4.514, 0.454], [-1.573, -2.548, 0.454], [-1.573, -4.514, 0.454], [-4.718, -5.086, 2.27], [-4.718, -6.978, 2.27], [-1.573, -5.086, 2.27], [-7.864, -6.978, 2.27], [-4.718, -10.184, 2.27], [-1.573, -1.881, 2.27], [-7.864, -10.184, 2.27], [-4.718, -1.881, 2.27], [-6.291, -7.645, 3.178], [-6.291, -9.611, 3.178], [-3.145, -7.645, 3.178], [-3.145, -9.611, 3.178], [-3.145, -2.548, 3.178], [-3.145, -4.514, 3.178], [-6.291, -2.548, 3.178], [-6.291, -4.514, 3.178], [-3.145, -5.086, 4.994], [-3.145, -6.978, 4.994], [-6.291, -5.086, 4.994], [-6.291, -6.978, 4.994], [-3.145, -10.184, 4.994], [-6.291, -1.881, 4.994], [-6.291, -10.184, 4.994], [-3.145, -1.881, 4.994], [-4.716, -7.643, 5.904], [-4.718, -9.605, 5.91], [-7.865, -7.645, 5.897], [-7.863, -9.606, 5.895], [-1.575, -2.544, 5.899], [-1.572, -4.505, 5.896], [-4.716, -2.551, 5.897], [-4.72, -4.511, 5.902], [-4.715, 0.01, 7.715], [-7.861, -5.084, 7.716], [-4.724, -5.085, 7.73], [-7.867, -6.975, 7.698], [-4.714, -1.884, 7.702], [-1.579, -1.872, 7.708], [-1.572, 0.022, 7.742], [-4.713, -6.981, 7.719], [-6.297, -2.554, 8.586], [-3.143, -4.504, 8.618], [-3.143, -2.544, 8.617], [-6.296, -7.644, 8.606], [-3.137, -7.649, 8.62], [-3.123, -9.604, 8.637], [-6.308, -9.606, 8.641], [-6.298, -4.508, 8.639], [-6.276, -1.862, 10.378], [-6.323, -6.967, 10.392], [-3.123, -5.092, 10.432], [-3.168, -1.86, 10.434], [-3.108, -6.983, 10.438], [-6.257, 0.029, 10.473], [-3.167, 0.022, 10.482], [-6.327, -5.087, 10.49], [-4.708, -9.536, 11.217], [-4.74, -2.609, 11.252], [-4.702, -4.594, 11.323], [-1.56, -2.439, 11.355], [-4.72, -7.533, 11.39], [-7.842, -7.673, 11.329], [-1.614, -4.402, 11.323], [-7.855, -9.638, 11.52], [-4.711, -9.81, 13.182], [-4.366, -5.426, 13.245], [-1.927, -4.007, 13.271], [-5.46, -0.49, 13.508], [-7.1, -8.872, 13.545], [-7.971, -6.454, 13.592], [-4.625, -2.925, 13.678], [-0.74, -1.967, 13.721], [-5.549, -7.386, 13.732], [-6.288, -4.705, 14.417], [-3.25, -8.169, 14.539], [-3.037, -1.213, 14.528], [-0.78, -0.44, 15.722], [-2.356, -5.511, 15.764], [-5.506, -8.946, 15.716], [-7.86, -9.8, 15.729], [-3.918, -3.885, 15.779], [-1.59, -3.045, 15.735], [-4.689, -6.344, 15.742], [-7.066, -7.292, 15.791], [-5.523, -2.094, 15.812], [-3.155, -8.106, 16.778], [-6.286, -4.699, 16.794], [-3.125, -1.286, 16.794], [-3.924, -5.535, 17.995], [-0.778, -2.121, 17.968], [-7.086, -8.93, 17.992], [-7.862, -6.39, 17.991], [-4.708, -3.005, 17.996], [-4.716, -9.791, 17.981], [-5.502, -7.271, 17.968], [-2.353, -3.857, 17.994], [-5.492, -0.454, 17.994], [-3.137, -8.104, 19.115], [-6.286, -4.69, 19.104], [-3.145, -1.291, 19.103], [-4.723, -6.392, 20.222], [-1.557, -2.985, 20.23], [-7.854, -9.797, 20.248], [-2.361, -5.516, 20.221], [-5.492, -2.121, 20.23], [-5.502, -8.93, 20.235], [-3.917, -3.858, 20.237], [-0.776, -0.464, 20.237], [-7.075, -7.275, 20.219], [-3.161, -8.09, 21.33], [-6.281, -4.696, 21.353], [-3.132, -1.303, 21.378], [-3.935, -5.535, 22.485], [-0.772, -2.13, 22.49], [-7.083, -8.931, 22.5], [-7.862, -6.4, 22.439], [-4.717, -3.0, 22.483], [-4.693, -9.799, 22.479], [-5.492, -7.255, 22.474], [-2.344, -3.865, 22.476], [-5.496, -0.463, 22.487], [-3.164, -8.09, 23.665], [-6.27, -4.725, 23.68], [-3.135, -1.283, 23.624]]}}], "run_times": ["structure search with the learned potential PET-MAD (234 atoms): 1,230 s on 16 vCPUs (AMD EPYC).", "r²SCAN relaxation in our DFT code (234 atoms): 1,314 s on 16 vCPUs (Intel Xeon).", "r²SCAN single point in our DFT code (234 atoms): 1,229 s on 60 vCPUs (AMD EPYC)."]}